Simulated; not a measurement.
{"formula": "Ba8ZrTi7O24", "space_group": "I4mm", "property": "electric field gradients and quadrupole couplings", "method": {"name": "r²SCAN", "program": "dft", "known_error": "In our tests on 74 crystals, 83 quadrupole couplings of various elements lay typically 10% from the measured ones, and within 25% four times in five, though small ones can be far off."}, "notes": ["The gradients are for atoms at rest. Vzz is the tensor's principal value of largest size. A coupling is the size of eQVzz/h, for the isotope's tabulated quadrupole moment Q (Stone, IAEA, INDC(NDS)-0833, 2021). A site's number counts its element's sites in the structure's order.", "The remaining notes are on the crystal's structure and ground state.", "The gap in r²SCAN is typically 20 to 30% too narrow, by our tests."], "caution": "Some of these results are doubtful; see the notes after them.", "values": {"sites": {"Ba1": {"Vzz_1e21_V_per_m2": -0.98, "asymmetry": 0.73, "isotope": "137Ba", "quadrupole_coupling_size_MHz": 5.59, "highest_NQR_line_MHz": 3.03}, "Ba2": {"Vzz_1e21_V_per_m2": -1.57, "asymmetry": 0.87, "isotope": "137Ba", "quadrupole_coupling_size_MHz": 8.97, "highest_NQR_line_MHz": 5.02}, "Zr": {"Vzz_1e21_V_per_m2": 4.52, "asymmetry": 0.0, "isotope": "91Zr", "quadrupole_coupling_size_MHz": 19.2, "highest_NQR_line_MHz": 5.77}, "Ti1": {"Vzz_1e21_V_per_m2": 2.23, "asymmetry": 0.0, "Vzz_axis": "along c (towards a neighbouring O)", "isotope": "49Ti", "quadrupole_coupling_size_MHz": 13.3, "highest_NQR_line_MHz": 2.86}, "Ti2": {"Vzz_1e21_V_per_m2": 1.49, "asymmetry": 0.0, "Vzz_axis": "along c (towards a neighbouring O)", "isotope": "49Ti", "quadrupole_coupling_size_MHz": 8.93, "highest_NQR_line_MHz": 1.91}, "Ti3": {"Vzz_1e21_V_per_m2": -2.19, "asymmetry": 0.0, "Vzz_axis": "along c (towards a neighbouring O)", "isotope": "49Ti", "quadrupole_coupling_size_MHz": 13.1, "highest_NQR_line_MHz": 2.8}, "Ti4": {"Vzz_1e21_V_per_m2": -4.71, "asymmetry": 0.34, "Vzz_axis": "at right angles to c (towards a neighbouring O)", "isotope": "49Ti", "quadrupole_coupling_size_MHz": 28.1, "highest_NQR_line_MHz": 5.95}, "Ti5": {"Vzz_1e21_V_per_m2": -0.95, "asymmetry": 0.01, "Vzz_axis": "at right angles to c (towards a neighbouring O)", "isotope": "49Ti", "quadrupole_coupling_size_MHz": 5.67, "highest_NQR_line_MHz": 1.22}, "O1": {"Vzz_1e21_V_per_m2": 2.33, "asymmetry": 0.0, "isotope": "17O", "quadrupole_coupling_size_MHz": 1.44, "highest_NQR_line_MHz": 0.432}, "O2": {"Vzz_1e21_V_per_m2": 1.4, "asymmetry": 0.0, "isotope": "17O", "quadrupole_coupling_size_MHz": 0.869, "highest_NQR_line_MHz": 0.261}, "O3": {"Vzz_1e21_V_per_m2": 0.79, "asymmetry": 0.0, "isotope": "17O", "quadrupole_coupling_size_MHz": 0.49, "highest_NQR_line_MHz": 0.147}, "O4": {"Vzz_1e21_V_per_m2": 1.94, "asymmetry": 0.0, "isotope": "17O", "quadrupole_coupling_size_MHz": 1.2, "highest_NQR_line_MHz": 0.361}, "O5": {"Vzz_1e21_V_per_m2": 1.86, "asymmetry": 0.29, "isotope": "17O", "quadrupole_coupling_size_MHz": 1.15, "highest_NQR_line_MHz": 0.34}, "O6": {"Vzz_1e21_V_per_m2": 1.54, "asymmetry": 0.01, "isotope": "17O", "quadrupole_coupling_size_MHz": 0.951, "highest_NQR_line_MHz": 0.285}, "O7": {"Vzz_1e21_V_per_m2": 3.13, "asymmetry": 0.46, "isotope": "17O", "quadrupole_coupling_size_MHz": 1.94, "highest_NQR_line_MHz": 0.559}, "O8": {"Vzz_1e21_V_per_m2": 3.17, "asymmetry": 0.13, "isotope": "17O", "quadrupole_coupling_size_MHz": 1.96, "highest_NQR_line_MHz": 0.587}, "O9": {"Vzz_1e21_V_per_m2": 3.04, "asymmetry": 0.13, "isotope": "17O", "quadrupole_coupling_size_MHz": 1.88, "highest_NQR_line_MHz": 0.563}, "O10": {"Vzz_1e21_V_per_m2": 0.7, "asymmetry": 0.77, "isotope": "17O", "quadrupole_coupling_size_MHz": 0.436, "highest_NQR_line_MHz": 0.12}}}, "structure": {"cell": {"a": 8.01, "c": 16.438}, "sites": [["Ba", "8c", 0.2455, 0.2455, 0], ["Ba", "8c", 0.2481, 0.2481, 0.2528], ["Zr", "2a", 0, 0, 0.6266], ["Ti", "2a", 0, 0, 0.1312], ["Ti", "2a", 0, 0, 0.3795], ["Ti", "2a", 0, 0, 0.8773], ["Ti", "4b", 0, 0.5, 0.1321], ["Ti", "4b", 0, 0.5, 0.381], ["O", "2a", 0, 0, 0.2433], ["O", "2a", 0, 0, 0.4918], ["O", "2a", 0, 0, 0.7503], ["O", "2a", 0, 0, 0.9914], ["O", "4b", 0, 0.5, 0.2431], ["O", "4b", 0, 0.5, 0.4911], ["O", "8d", 0.2487, 0, 0.1222], ["O", "8d", 0.2489, 0, 0.3712], ["O", "8d", 0.2512, 0, 0.8719], ["O", "8d", 0.2592, 0, 0.6199]], "relaxed_in": "r²SCAN", "starting_structure": "an ordered model of a disordered alloy, made by putting other elements into a structure from the Materials Project or the Crystallography Open Database and relaxing it with the learned potential PET-OMat"}, "ground_state": {"method": "r²SCAN", "program": "dft", "energy_above_hull_meV_per_atom": 5, "magnetic_order": "none"}, "notes_on_the_results": {"notes": ["Where the asymmetry is near 1, Vzz's sign and axis say little."]}, "run_times": {"this_property": ["r²SCAN single point with electric field gradients (40 atoms, 75 k-points): 18 s on 16 vCPUs (AMD EPYC)."]}}